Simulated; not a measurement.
{"title": "Co-reactant's ligand exchange, on α-cristobalite SiO₂(101) with 4.9 single silanols per nm²: first BEt₃ binds at O–H and loses Et as C₂H₆; and in this step NH₃ replaces the grafted group's Et with NH₂, releasing C₂H₆", "sort": "co-reactant's ligand exchange", "process": "Steps of this sort occur in a co-reactant's half-cycle of atomic layer deposition. These molecules and this surface are one of many combinations that were calculated for comparison, and need not be a working process.", "equation": "O–BEt₂* + NH₃ → O–BEt(NH₂)* + C₂H₆", "notation": "A star marks what is bound to the surface. The atoms before a grafted atom count the surface's hydrogens that its ligands have taken, and it may be bonded to more. Et is ethyl.", "surface": "α-cristobalite SiO₂(101) with 4.9 single silanols per nm², carrying the product of O–H* + BEt₃ → O–BEt₂* + C₂H₆. Its B atom is bonded to one O of the face's own", "molecules": ["BEt₃, triethylborane", "NH₃, ammonia", "C₂H₆, ethane"], "series": [{"series": "on α-cristobalite SiO₂(101) with 4.9 single silanols per nm²: first MEt₃ binds at O–H and loses Et as C₂H₆; and in this step NH₃ replaces the grafted group's Et with NH₂, releasing C₂H₆", "what_changes": "the central atom M", "here": "B"}, {"series": "on α-cristobalite SiO₂(101) with 4.9 single silanols per nm²: first BL₃ binds at O–H and loses L as HL; and in this step NH₃ replaces the grafted group's L with NH₂, releasing HL", "what_changes": "the ligand L", "here": "Et"}, {"series": "on α-cristobalite SiO₂(101) with 4.9 single silanols per nm²: first BEt₃ binds at O–H and loses Et as C₂H₆; and in this step HY replaces the grafted group's Et with Y, releasing C₂H₆", "what_changes": "the molecule HY", "here": "NH₃"}], "method": {"slab": "The slab was cut from the bulk crystal, with two sheets of tetrahedra. Its lowest layers are held at the bulk's places, and their cut bonds are capped with H. Its top was annealed with the learned potential PET-MAD-S 1.6, and r²SCAN+rVV10 then chose among several forms. The cell has r²SCAN+rVV10's own lattice constants. For this record DFT relaxed all but the 40 held atoms of the slab's 126 (BSi₃₂C₄H₂₅O₆₄), in a periodic cell of 12.86 by 12.86 Å at 99° (1.63 nm²) that is 27.5 Å high. Any DFT that went into making the slab beforehand, as for its lattice constants, was done in our DFT code, another plane-wave PAW code.", "dft": "Plane-wave PAW DFT in VASP 6.6.1, with a cutoff of 500 eV, the Γ point alone, Gaussian smearing of 0.01 eV and a dipole correction. Each gas is one molecule in a box, at the same cutoff. The PAW datasets are VASP's B_GW, C_GW_new, H_GW, N_GW_new, O_GW_new and Si, whose projectors are applied in real space on slabs. Structures were converged on r²SCAN+rVV10's own forces, to 0.03 eV/Å unless a doubt says otherwise, by our optimiser, in which a learned potential only chooses the next point. Each energy is then a single point from a fresh start, with its total moment held at a whole number. Where a closed shell on a slab had orbitals that polarise easily, or a narrow gap, a start with opposed moments was tried too, and a triplet if that won, if the gap was narrow or, in r²SCAN+rVV10, if one atom had filled and empty levels close together. A molecule with a small gap was tried at other total moments. Other methods began from r²SCAN+rVV10's moments, and on a slab kept an open shell's total. The lowest state is given, and that search can miss a lower one. The values in HSE06-D3(BJ), rev-vdW-DF2 and RPBE are such single points on r²SCAN+rVV10's structures, and not those methods' own minima or saddles. RPBE has no dispersion term, so can put a state that dispersion binds, as it does a large adsorbed molecule, far too high. The values on a finer k-mesh are single points on the same structures. Short launches in RPBE start each run, seed its spins, and print the charges of r²SCAN+rVV10's orbitals, which they then hold still. Their energies and forces, of which VASP can warn, aren't used.", "search": "Paths were searched with the potential PET-MAD (PET-MAD-S 1.6, learned from r²SCAN without spin), with D3(BJ) added. From 6 choices of reacting atoms it relaxed 223 poses with the bonds half made, tried to climb from 24 of them to saddles, and drove the bonds from 20 other starts, and found 41 paths, repeats included. The choices were of these sorts: at the grafted B, with the molecule's hydrogen going straight to the Et; at the grafted B, with the molecule's proton passed on by an OH bonded to one Si. A second learned potential made 143 further searches for saddles and relaxed 200 poses of the adsorbed gas. The path that is given began as the second potential's proposal. 9 of the lowest paths were then tried in DFT. The record gives one that runs downhill from the gas if there is one, and otherwise the lowest, preferring those without side reactions. Each saddle has a negative curvature in DFT, and was followed down on both sides. A lower path, or another reaction altogether, may exist. Any barrier between the gas and the path's start wasn't searched for in DFT.", "clusters": "A value “on a cluster” is the slab's in HSE06-D3(BJ), plus the named method's less HSE06-D3(BJ)'s on C3H16BNO2Si, which is cut from each structure around the reacting atoms, with H on its 5 cut bonds. A gas is its own cluster. Those runs are PySCF's, all-electron and scalar-relativistic (X2C), with density fitting and no counterpoise correction. The functionals are in x2c-TZVPPall with added diffuse functions, and the VV10 and rVV10 terms are evaluated on densities that were converged without them. CCSD(T) is on restricted Hartree–Fock orbitals in x2c-TZVPPall, with a frozen core, and without the empty natural orbitals that MP2 and HSE06 hardly fill. MP2 adds those orbitals and the step to x2c-QZVPPall with diffuse functions, without extrapolating. Whatever the cluster leaves out, such as most of a molecule's binding by dispersion, stays the hybrid's. As a test of the cut, the change from r²SCAN+rVV10 to HSE06-D3(BJ) in the barrier differs by 0.05 eV between cluster and slab, or 3% of that value. In six other cases, ωB97M-V's values on a cluster lay a mean 0.07 eV (6%) from its values on the whole slab in our DFT code, mostly binding more, and 0.19 eV (25%) for one adsorption.", "zero_point_terms": "They are harmonic, from the vibrations of 19 atoms at and around the reacting bonds, with all the others held. Each is for r²SCAN+rVV10's own states, and needn't suit a method whose value is between others. DFT's are from central differences of 0.03 Å, which soften the turning of an X–H, so that a free H₂'s or HF's reads up to about 200i cm⁻¹. "}, "known_errors": ["This sort of step missed our check against measurements. Against 4 measured apparent activation energies, of silanes with silica's OH and of water with Al–CH₃, with zero-point terms added, r²SCAN+rVV10 was off by 0.27 eV on average (31% of their mean size), and too low in 2. On the same structures the error was 0.26 eV (30%) in HSE06-D3(BJ), 0.28 eV (33%) in rev-vdW-DF2, 0.48 eV (56%) in RPBE. Of 5 differences over 0.3 eV between those cases, r²SCAN+rVV10 had the right sign in 3, and was off by 0.45 eV (55%) on average. One reference was measured in supercritical CO₂, and one is our slope through two measured rates. No barrier of a metal precursor, or on a nitride, was checked. As a rough test of energies, one molecule's ligand exchanges in r²SCAN+rVV10 released this share of a whole cycle's measured heat, which includes the film's condensation: 72% for Al₂O₃. These checks, and any counts of repeated searches, are from calculations in our DFT code, another code. On our DFT code's structures for 81 cases, VASP's barriers and energies differed from that code's by a mean 0.016 eV in r²SCAN+rVV10 (1.4% of their mean size), by 0.009 eV or less in HSE06-D3(BJ) and RPBE (under 1%), and by 0.031 eV in rev-vdW-DF2 (3%). In the 38 quickest of 64 cases that were repeated whole, r²SCAN+rVV10's values differed by a median 0.013 eV (1%). But three of those searches ended with another path or site, and had values up to fourfold, or 1.5 eV, apart.", "In 97 random steps of this kind, searched with one potential, a second search with twice the tries found a path more than 0.1 eV lower, or one with no barrier, in 16, where barriers averaged 0.9 eV. Three slower ones hadn't ended, and neither search can find a mechanism that wasn't among its routes.", "In our DFT code, a finer k-mesh moved barriers and reaction energies by under 0.01 eV on average (under 1%), and by 0.17 eV at most.", "Energies are electronic ones, extrapolated to no smearing, with no zero-point, thermal or entropy terms and no spin–orbit coupling. They hold for this slab and coverage, and the slab's size wasn't varied for this case."], "reacting_bonds": {"site_and_mechanism": "at the grafted B, with the molecule's proton passed on by an OH bonded to one Si", "bonds_to_form": ["B112–N127", "H128–O97", "H101–C114"], "bonds_to_break": ["N127–H128", "O97–H101", "B112–C114"]}, "outcome": "One saddle was found on the path.", "values": [{"quantity": "barrier", "definition": "The energy of the saddle less that of the adsorbed complex. The path itself starts 0.03 eV above the latter, and no barrier between those two was calculated.", "eV": {"r²SCAN+rVV10": 1.47, "CCSD(T) on a cluster": 1.77, "HSE06-D3(BJ)": 1.53, "rev-vdW-DF2": 1.41, "RPBE": 1.54, "ωB97M-V on a cluster": 1.65, "r²SCAN+rVV10 on a finer k-mesh": 1.47}, "agreement": "The slab's 3 methods with dispersion span 0.12 eV, or 8% of r²SCAN+rVV10's value.", "zero_point_term_to_add_eV": {"r²SCAN+rVV10": -0.11}}, {"quantity": "saddle's energy from the gas", "definition": "The energy of the saddle less that of the reactants apart. It's negative where the saddle lies below the gas's level.", "eV": {"r²SCAN+rVV10": 0.58, "CCSD(T) on a cluster": 0.88, "HSE06-D3(BJ)": 0.64, "rev-vdW-DF2": 0.54, "RPBE": 1.18, "ωB97M-V on a cluster": 0.8, "r²SCAN+rVV10 on a finer k-mesh": 0.58}, "agreement": "The slab's 3 methods with dispersion agree on the sign, and span 0.10 eV, or 17% of r²SCAN+rVV10's value. RPBE, without dispersion, has the same sign as r²SCAN+rVV10.", "zero_point_term_to_add_eV": {"r²SCAN+rVV10": 0.05}}, {"quantity": "reverse barrier", "definition": "The energy of the saddle less that of the path's end.", "eV": {"r²SCAN+rVV10": 1.77, "CCSD(T) on a cluster": 2.02, "HSE06-D3(BJ)": 1.83, "rev-vdW-DF2": 1.68, "RPBE": 2.23, "ωB97M-V on a cluster": 1.96, "r²SCAN+rVV10 on a finer k-mesh": 1.77}, "agreement": "The slab's 3 methods with dispersion span 0.15 eV, or 8% of r²SCAN+rVV10's value.", "zero_point_term_to_add_eV": {"r²SCAN+rVV10": -0.06}}, {"quantity": "adsorption energy", "definition": "The energy of the adsorbed complex less that of the reactants apart. It's negative where the gas binds. In that state B112–N127 formed already, though none of the step's bonds has parted. Only places near the reacting sites were searched.", "eV": {"r²SCAN+rVV10": -0.89, "CCSD(T) on a cluster": -0.89, "HSE06-D3(BJ)": -0.89, "rev-vdW-DF2": -0.87, "RPBE": -0.37, "ωB97M-V on a cluster": -0.85, "r²SCAN+rVV10 on a finer k-mesh": -0.89}, "agreement": "The slab's 3 methods with dispersion agree on the sign, and span 0.02 eV, or 2% of r²SCAN+rVV10's value. RPBE, without dispersion, has the same sign as r²SCAN+rVV10.", "zero_point_term_to_add_eV": {"r²SCAN+rVV10": 0.16}}, {"quantity": "reaction energy", "definition": "The energy of the products apart less that of the reactants apart. It's negative where the step releases energy. The surface after was relaxed from this path's end, and may not be in its lowest form.", "eV": {"r²SCAN+rVV10": -1.21, "CCSD(T) on a cluster": -1.16, "HSE06-D3(BJ)": -1.22, "rev-vdW-DF2": -1.17, "RPBE": -1.3, "ωB97M-V on a cluster": -1.2, "r²SCAN+rVV10 on a finer k-mesh": -1.21}, "agreement": "The slab's 3 methods with dispersion agree on the sign, and span 0.05 eV, or 4% of r²SCAN+rVV10's value. RPBE, without dispersion, has the same sign as r²SCAN+rVV10.", "zero_point_term_to_add_eV": {"r²SCAN+rVV10": 0.08}}, {"quantity": "reaction energy to the lowest product found", "definition": "The same equation's energy, to the lowest product of a separate search over sites and conformers, which a learned potential proposed and DFT relaxed. No path to that product was calculated. This case's series take this value. Its route or site, before it relaxed: at the grafted B, with the molecule's hydrogen going straight to the Et. In it B112 is bonded to O105, N127 and C114; N127 is bonded to H129, H130 and B112.", "eV": {"r²SCAN+rVV10": -1.32, "HSE06-D3(BJ)": -1.3, "rev-vdW-DF2": -1.29, "RPBE": -1.35, "r²SCAN+rVV10 on a finer k-mesh": -1.32}, "agreement": "The slab's 3 methods with dispersion agree on the sign, and span 0.03 eV, or 2% of r²SCAN+rVV10's value. RPBE, without dispersion, has the same sign as r²SCAN+rVV10."}, {"quantity": "reaction energy before anything leaves", "definition": "The energy of the path's end less that of the reactants apart.", "eV": {"r²SCAN+rVV10": -1.19, "CCSD(T) on a cluster": -1.14, "HSE06-D3(BJ)": -1.19, "rev-vdW-DF2": -1.14, "RPBE": -1.05, "ωB97M-V on a cluster": -1.16, "r²SCAN+rVV10 on a finer k-mesh": -1.19}, "agreement": "The slab's 3 methods with dispersion agree on the sign, and span 0.05 eV, or 4% of r²SCAN+rVV10's value. RPBE, without dispersion, has the same sign as r²SCAN+rVV10.", "zero_point_term_to_add_eV": {"r²SCAN+rVV10": 0.11}}, {"quantity": "desorption energy of what leaves", "definition": "The energy of the products apart less that of the path's end. It includes the surface's relaxation afterwards, and no barrier to it was searched for.", "eV": {"r²SCAN+rVV10": -0.02, "CCSD(T) on a cluster": -0.03, "HSE06-D3(BJ)": -0.04, "rev-vdW-DF2": -0.04, "RPBE": -0.25, "ωB97M-V on a cluster": -0.03, "r²SCAN+rVV10 on a finer k-mesh": -0.02}, "agreement": "The slab's 3 methods with dispersion agree on the sign, and span 0.02 eV.", "zero_point_term_to_add_eV": {"r²SCAN+rVV10": -0.04}}], "rate_constants": {"about": "log₁₀ of rates in s⁻¹ over one saddle at one site, by harmonic transition-state theory. Each takes its method's energies, and r²SCAN+rVV10's quantum vibrations of the atoms that the zero-point terms cover, with those under 50 cm⁻¹ raised to that. The spread is that of the methods with dispersion. It isn't the whole error, since tunnelling, other paths, anharmonic motion and the other atoms' entropy are left out. None is given where a barrier is too low for the theory, or from a molecule that the method binds by under 3kT. They haven't been checked against measurements, and aren't rates of growth or etching.", "tables": [{"of": "From the gas over the saddle. It's for a free site and an ideal gas at 1 Torr, and holds while adsorbed molecules mostly desorb again. None is given where they would mostly fill the site.", "rates": [{"celsius": 100, "log10_per_second": {"r²SCAN+rVV10": -6.7, "CCSD(T) on a cluster": -10.7, "HSE06-D3(BJ)": -7.5, "rev-vdW-DF2": -6.2, "RPBE": -14.7, "ωB97M-V on a cluster": -9.6}, "spread_in_decades": 4.5}, {"celsius": 200, "log10_per_second": {"r²SCAN+rVV10": -5.0, "CCSD(T) on a cluster": -8.2, "HSE06-D3(BJ)": -5.7, "rev-vdW-DF2": -4.6, "RPBE": -11.4, "ωB97M-V on a cluster": -7.3}, "spread_in_decades": 3.6}, {"celsius": 300, "log10_per_second": {"r²SCAN+rVV10": -3.9, "CCSD(T) on a cluster": -6.6, "HSE06-D3(BJ)": -4.5, "rev-vdW-DF2": -3.6, "RPBE": -9.2, "ωB97M-V on a cluster": -5.9}, "spread_in_decades": 3.0}, {"celsius": 400, "log10_per_second": {"r²SCAN+rVV10": -3.2, "CCSD(T) on a cluster": -5.4, "HSE06-D3(BJ)": -3.6, "rev-vdW-DF2": -2.9, "RPBE": -7.6, "ωB97M-V on a cluster": -4.8}, "spread_in_decades": 2.5}]}, {"of": "From the adsorbed complex over the saddle. The molecule can desorb instead, so this doesn't rank gases by how readily they react.", "rates": [{"celsius": 100, "log10_per_second": {"r²SCAN+rVV10": -6.3, "CCSD(T) on a cluster": -10.4, "HSE06-D3(BJ)": -7.2, "rev-vdW-DF2": -5.6, "RPBE": -7.3, "ωB97M-V on a cluster": -8.8}, "spread_in_decades": 4.8}, {"celsius": 200, "log10_per_second": {"r²SCAN+rVV10": -2.5, "CCSD(T) on a cluster": -5.7, "HSE06-D3(BJ)": -3.1, "rev-vdW-DF2": -1.9, "RPBE": -3.2, "ωB97M-V on a cluster": -4.4}, "spread_in_decades": 3.8}, {"celsius": 300, "log10_per_second": {"r²SCAN+rVV10": 0.0, "CCSD(T) on a cluster": -2.7, "HSE06-D3(BJ)": -0.5, "rev-vdW-DF2": 0.5, "RPBE": -0.6, "ωB97M-V on a cluster": -1.6}, "spread_in_decades": 3.2}, {"celsius": 400, "log10_per_second": {"r²SCAN+rVV10": 1.8, "CCSD(T) on a cluster": -0.5, "HSE06-D3(BJ)": 1.3, "rev-vdW-DF2": 2.2, "RPBE": 1.2, "ωB97M-V on a cluster": 0.4}, "spread_in_decades": 2.7}]}]}, "notes": ["HSE06-D3(BJ)'s exact exchange is on VASP's coarser grid (PRECFOCK = Fast). "], "states": {"about": "All of these are r²SCAN+rVV10's, unless a key names another method. An atom's number is its place in the cell, and a bonded neighbour is any atom within about 1.3 times the sum of the covalent radii, which at a saddle can be a mere contact. Energies count from the surface before the step, with any arriving gas far away. An imaginary wavenumber is from DFT's curvature along a direction that the optimiser's model gave, so its size is roughly a lower limit. Stiff vibrations are the harmonic ones above 1300 cm⁻¹, of the atoms around the reacting bonds alone. A slab's gap and edges are those of the whole thin slab at its k-points, surface states and underside included, so they aren't the material's own. Where a molecule has no bound empty level, its LUMO is a state of its box. The dipole is the whole cell's, and is positive where its positive end is on top. Bader's charges are from VASP's smooth valence density, in basins that critic2 found, and in tests lay up to 0.23 e from those of our DFT code (about 6% of Si's, and 10% of H's). ", "in_order": [{"state": "the surface before the step", "is": "a minimum", "lengths_Å": {"H101–C114": 3.88, "O97–H101": 0.97, "B112–C114": 1.57}, "bonded_neighbours_Å": {"O97": "H101 0.97, Si73 1.62", "H101": "O97 0.97", "B112": "O105 1.38, C121 1.57, C114 1.57", "C114": "H119 1.10, H118 1.10, C113 1.53, B112 1.57"}, "bader_charges_e": {"O97": -1.49, "H101": 0.69, "B112": 2.1, "C114": -0.61}, "gap_eV": {"r²SCAN+rVV10": 5.38, "HSE06-D3(BJ)": 6.27}, "band_edges_from_the_vacuum_eV": {"r²SCAN+rVV10": {"highest_filled": -6.78, "lowest_empty": -1.4}, "HSE06-D3(BJ)": {"highest_filled": -7.5, "lowest_empty": -1.24}}, "dipole_e_Å": 0.06}, {"state": "the arriving gas", "is": "a molecule of NH₃", "lengths_Å": {"N127–H128": 1.01}, "stiff_vibrations_per_cm": [1663, 1665, 3449, 3570, 3574], "bonded_neighbours_Å": {"N127": "H129 1.01, H128 1.01, H130 1.01", "H128": "N127 1.01"}, "bader_charges_e": {"N127": -1.23, "H128": 0.41}, "homo_lumo_gap_eV": {"r²SCAN+rVV10": 6.21, "HSE06-D3(BJ)": 6.75}}, {"state": "the adsorbed complex", "is": "a minimum off the path, the lowest that was found with the gas whole, which may lie at another site", "energy_eV": -0.89, "lengths_Å": {"N127–H128": 1.03, "N127–B112": 1.66, "H130–B112": 2.23}, "bonded_neighbours_Å": {"B112": "O105 1.49, C114 1.61, C121 1.61, N127 1.66", "N127": "H129 1.02, H130 1.02, H128 1.03, B112 1.66", "H128": "N127 1.03", "H130": "N127 1.02"}, "bader_charges_e": {"B112": 2.11, "N127": -1.38, "H128": 0.52, "H130": 0.47, "sum over the atoms from the gas": 0.07}, "gap_eV": {"r²SCAN+rVV10": 4.89, "HSE06-D3(BJ)": 5.73}, "dipole_e_Å": 0.15}, {"state": "the path's start", "is": "a minimum", "energy_eV": -0.86, "lengths_Å": {"B112–N127": 1.65, "H128–O97": 1.98, "H101–C114": 2.89, "N127–H128": 1.03, "O97–H101": 0.97, "B112–C114": 1.61}}, {"state": "the saddle", "is": "a saddle", "energy_eV": 0.58, "lengths_Å": {"B112–N127": 1.59, "H128–O97": 1.65, "H101–C114": 1.25, "N127–H128": 1.05, "O97–H101": 1.43, "B112–C114": 1.88}, "angles_deg": {"H128–N127–B112": 107, "C114–B112–N127": 106, "N127–H128–O97": 146, "H101–O97–H128": 74, "O97–H101–C114": 158, "B112–C114–H101": 72}, "imaginary_wavenumber_per_cm": 844, "bonded_neighbours_Å": {"O97": "Si73 1.58", "H101": "C114 1.25", "B112": "O105 1.41, N127 1.59, C121 1.61, C114 1.88", "C114": "H118 1.09, H119 1.11, H101 1.25, C113 1.52, B112 1.88", "N127": "H129 1.02, H130 1.03, H128 1.05, B112 1.59", "H128": "N127 1.05"}, "bader_charges_e": {"O97": -1.51, "H101": 0.43, "B112": 2.12, "C114": -0.57, "N127": -1.49, "H128": 0.57}, "gap_eV": {"r²SCAN+rVV10": 5.39, "HSE06-D3(BJ)": 6.17}, "dipole_e_Å": 0.56}, {"state": "the path's end", "is": "a minimum", "energy_eV": -1.19, "lengths_Å": {"B112–N127": 1.43, "H128–O97": 0.99, "H101–C114": 1.09, "N127–H128": 1.83, "O97–H101": 3.06, "B112–C114": 3.62}, "bonded_neighbours_Å": {"O97": "H128 0.99, Si73 1.62", "H101": "C114 1.09", "B112": "O105 1.37, N127 1.43, C121 1.57", "C114": "H119 1.09, H118 1.09, H101 1.09, C113 1.52", "N127": "H129 1.01, H130 1.01, B112 1.43", "H128": "O97 0.99"}, "bader_charges_e": {"O97": -1.5, "H101": -0.04, "B112": 2.21, "C114": 0.1, "N127": -1.64, "H128": 0.67}, "gap_eV": {"r²SCAN+rVV10": 5.89, "HSE06-D3(BJ)": 6.78}, "dipole_e_Å": 0.17}, {"state": "the surface after the step", "is": "a minimum", "lengths_Å": {"B112–N127": 1.42, "H128–O97": 0.98, "N127–H128": 1.88}, "bonded_neighbours_Å": {"O97": "H128 0.98, Si73 1.61", "B112": "O105 1.37, N127 1.42, C121 1.57", "N127": "H129 1.01, H130 1.01, B112 1.42", "H128": "O97 0.98"}, "bader_charges_e": {"O97": -1.5, "B112": 2.19, "N127": -1.66, "H128": 0.66}, "gap_eV": {"r²SCAN+rVV10": 5.83, "HSE06-D3(BJ)": 6.65}, "band_edges_from_the_vacuum_eV": {"r²SCAN+rVV10": {"highest_filled": -7.06, "lowest_empty": -1.23}, "HSE06-D3(BJ)": {"highest_filled": -7.82, "lowest_empty": -1.17}}, "dipole_e_Å": 0.31}, {"state": "the leaving gas", "is": "a molecule of C₂H₆", "lengths_Å": {"H101–C114": 1.09}, "bonded_neighbours_Å": {"H101": "C114 1.09", "C114": "H101 1.09, H118 1.09, H119 1.09, C113 1.52"}, "bader_charges_e": {"H101": -0.01, "C114": 0.11}, "homo_lumo_gap_eV": {"r²SCAN+rVV10": 8.34, "HSE06-D3(BJ)": 8.75}}]}, "structures": {"about": "Positions in Å of the reacting groups and the atoms that hold them, with the vacuum along +z. The slab is periodic in its plane, so two bonded atoms may be printed a cell apart. The minima and saddles are r²SCAN+rVV10's.", "the path's start": "Si73 4.93 7.45 12.38; O97 5.05 8.01 13.91; H101 5.94 8.25 14.22; O105 4.91 11.57 14.22; B112 4.81 11.16 15.62; C113 5.99 9.49 17.33; C114 6.15 10.42 16.12; H115 6.95 9.10 17.69; H116 5.52 10.00 18.17; H117 5.38 8.61 17.09; H118 6.88 11.20 16.36; H119 6.61 9.86 15.30; C121 4.32 12.36 16.58; N127 3.60 10.03 15.53; H128 3.91 9.25 14.94; H129 3.34 9.66 16.44; H130 2.76 10.43 15.09", "the saddle": "Si73 4.91 7.50 12.45; O97 4.93 8.21 13.86; H101 5.52 9.18 14.73; O105 4.93 11.47 14.20; B112 4.67 10.75 15.38; C113 5.89 8.68 16.92; C114 6.12 9.62 15.74; H115 6.83 8.47 17.44; H116 5.20 9.10 17.65; H117 5.49 7.73 16.56; H118 6.60 10.56 16.00; H119 6.93 9.20 15.11; C121 4.49 11.69 16.67; N127 3.39 9.81 15.20; H128 3.68 9.05 14.53; H129 3.10 9.38 16.07; H130 2.60 10.34 14.81", "the path's end": "Si73 5.03 7.40 12.42; O97 5.41 7.86 13.92; H101 6.65 9.62 16.09; O105 4.93 11.73 14.30; B112 4.32 11.02 15.31; C113 5.93 8.02 17.38; C114 6.89 9.16 17.05; H115 6.18 7.55 18.33; H116 4.89 8.37 17.45; H117 5.95 7.24 16.61; H118 6.85 9.94 17.82; H119 7.92 8.80 16.99; C121 4.33 11.63 16.75; N127 3.68 9.78 15.00; H128 4.87 8.54 14.40; H129 3.11 9.36 15.72; H130 3.24 9.67 14.09"}, "run_times": ["search for the lowest product with the learned potential PET-MAD and D3(BJ), 2 runs (130 to 134 atoms): 635 to 827 s each on 16 vCPUs (AMD EPYC).", "first guesses at the step's saddles with the learned potential PET-MAD and D3(BJ), 2 runs (130 to 134 atoms): 479 to 600 s each on 16 vCPUs (AMD EPYC).", "relaxations with a learned potential, and not DFT, 3 runs (122 to 130 atoms): 22 to 44 s each on one shared H100.", "checks of the proposed structures with the learned potential PET-MAD and D3(BJ), 3 runs (130 to 134 atoms): 65 to 348 s each on 8 vCPUs (AMD EPYC).", "search for the step's paths with the learned potential PET-MAD and D3(BJ) (130 atoms): 4,304 s on 16 vCPUs (AMD EPYC).", "searches for saddles and their ends with a learned potential, and not DFT, 3 runs (130 atoms): 22 to 344 s each on one shared H100.", "single points of a molecule or a capped cluster in HSE06-D3(BJ), ωB97M-V, r²SCAN+rVV10, in a triple-zeta basis, in PySCF, 7 runs (4 to 24 atoms): 7 to 169 s each on 8 vCPUs (AMD EPYC, Intel Xeon).", "CCSD(T) of a molecule or a capped cluster in a triple-zeta basis, with MP2 in a quadruple-zeta one, in PySCF, 4 runs (20 to 24 atoms): 255 to 638 s each on 16 vCPUs (AMD EPYC).", "CCSD(T) of a molecule or a capped cluster in a triple-zeta basis, with MP2 in a quadruple-zeta one, in PySCF, 3 runs (4 to 16 atoms): 7 to 163 s each on 8 vCPUs (AMD EPYC, Intel Xeon)."]}